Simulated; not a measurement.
{"formula": "TiTaO4", "space_group": "Pc", "property": "relaxed structure and formation energy", "method": {"name": "r²SCAN+U (U = 1.4 eV on Ti)", "program": "dft", "known_error": "On oxides and halides with a U in our tests, it missed measured formation enthalpies by 0.03 eV per atom and volumes by 1% on average. Its competing phases and elements may have used any of our builds. Put on one zero, their energies agreed within 0.13 meV per atom in nine of ten, but about one magnetic run in fifty ended in another state."}, "notes": ["A learned potential took the relaxation's first steps, and DFT finished it. No distortion of lower symmetry was looked for, except any that an order of spins or orbitals brings, so the crystal may be unstable against one.", "The values with spin–orbit coupling rest on a further run, with no atom moved and the spins started along c. All the others leave it out.", "The energies of the metals with a U, and of O₂, F₂ and Cl₂, each have a shift that is fitted to measured formation enthalpies.", "A label such as O1 counts that element's sites, in the structure's order.", "The formation energy is relative to Ti's fitted energy, bcc Ta and O₂'s fitted energy.", "In our tests on six oxides and oxyhalides of Ti or V with one d electron, the gap in r²SCAN with a U was 0.1 to 0.7 eV too narrow in three, but about 0.8 too wide in the three whose measured gaps are only 0.1 to 0.2 eV.", "r²SCAN+U can choose the wrong magnetic order, or give one to a crystal that really has none.", "A U can give moments to a compound with one d electron that really has none, as it does the metal SrVO₃, and VO₂, whose ions really pair.", "With a U, an order of the d orbitals can distort a crystal far more than it really does."], "caution": "Some of these results are doubtful; see the notes after them.", "structure": {"cell": {"a": 4.717, "b": 5.646, "c": 5.087, "beta": 90.26}, "sites": [["Ti", "2a", 0, 0.1607, 0], ["Ta", "2a", 0.4985, 0.3247, 0.4963], ["O", "2a", 0.228, 0.1251, 0.6562], ["O", "2a", 0.2728, 0.3814, 0.1671], ["O", "2a", 0.7132, 0.3904, 0.8193], ["O", "2a", 0.7605, 0.111, 0.3436]], "relaxed_in": "r²SCAN+U (U = 1.4 eV on Ti)", "before_relaxation": {"source": "a calculated one from the Open Quantum Materials Database", "space_group": "P2/c", "cell": {"a": 4.694, "b": 5.666, "c": 5.046, "beta": 91}, "sites": [["Ti", "2e", 0, 0.1438, 0.25], ["Ta", "2f", 0.5, 0.6675, 0.25], ["O", "4g", 0.2355, 0.122, 0.9116], ["O", "4g", 0.2743, 0.3832, 0.4181]]}}, "values": {"formation_energy_eV_per_atom": -3.235, "energy_above_hull_meV_per_atom": 0, "band_gap_eV": 1.37, "gap_is_direct": false, "least_direct_gap_eV": 1.5, "density_g_per_cm3": 7.18, "volume_Å3_per_atom": 11.29, "magnetic_order": "ferromagnetic", "kind_of_order_is_decided_in_this_method": false, "net_moment_μB_per_formula_unit": 1.0, "formation_energy_with_spin_orbit_eV_per_atom": -3.233, "band_gap_with_spin_orbit_eV": 1.36, "dimensions_of_bonding": 3, "is_polar": true, "nearest_neighbours_Å": {"Ta–O": 1.89, "Ti–O": 1.98}, "neighbours": {"Ti": "6 O at 1.98 to 2.10 Å [TiO₆ octahedron, angles 82 to 103°]", "Ta": "6 O at 1.89 to 2.16 Å [TaO₆ octahedron, uneven bonds, angles 77 to 104°]", "O1": "1 Ta at 1.89 Å and 2 Ti at 2.07 and 2.09 Å", "O2": "1 Ti at 1.98 Å and 2 Ta at 2.01 and 2.16 Å", "O3": "2 Ta at 1.96 and 2.11 Å and 1 Ti at 2.08 Å", "O4": "1 Ta at 1.90 Å and 2 Ti at 2.06 and 2.10 Å"}, "shortest_distances_of_other_pairs_Å": {"Ti–Ti": 3.12, "Ta–Ta": 3.22, "Ti–Ta": 3.56}, "lowest_mixture_of_other_formulas": [{"formula": "Ti2TaO6", "space_group": "P4_2nm", "share_of_atoms": 0.692, "formation_energy_eV_per_atom": -3.257, "structure_is_by_analogy": true}, {"formula": "Ta2O5", "space_group": "C2/c", "share_of_atoms": 0.179, "formation_energy_eV_per_atom": -3.196, "structure_is_by_analogy": true}, {"formula": "TiTa3O6", "space_group": "R-3", "share_of_atoms": 0.128, "formation_energy_eV_per_atom": -2.837, "structure_is_by_analogy": true}], "energy_above_that_mixture_meV_per_atom": -43}, "notes_on_the_results": {"notes": ["The hull is built from a list of measured and predicted phases of these elements, in the same method. Most of those were relaxed by a learned potential and then loosely by DFT, which in a few left the potential's cell as it was. Where a further search of such a phase's structure and magnetic order ended lower and lowers the hull, that result counts.", "The crystal's relaxation began in space group P2/c with 12 atoms in the primitive cell, and didn't keep that symmetry.", "Through its 6 O, Ti shares edges with 2 Ti, and corners with 8 Ta. Through its 6 O, Ta shares edges with 2 Ta, and corners with 8 Ti.", "Another structure of this formula, one from the Materials Project in space group I4_1md, lies 3 meV per atom below the crystal, which counts as a tie, and has nearly the same volume.", "The magnetic order is undecided, since the lowest states are too close to rank with confidence.", "The gap depends on the order: in r²SCAN+U and on the same k-points, another state, with opposed spins and no net moment, has a gap that is 0.20 eV wider.", "Occupations of the d shells' natural orbitals, out of 1 for each spin, with U = 1.4 eV on Ti: Ti, majority 0.96, 0.23, 0.19, 0.11, 0.10 and minority 0.21, 0.19, 0.09, 0.08, 0.06.", "The electrons with a U may settle in several states, and this is the lowest that a search found in this cell. The orbitals with a U have less symmetry than the starting structure, and the atoms were free to follow.", "The band gap is indirect, from the zone-boundary point k = (0, 0.5, 0) to a point near k = (0.14, 0, −0.05). Both edges of the gap belong to the majority spin. The least direct gap within one spin lies at a point near k = (0.33, 0, −0.25). Here k is in the reciprocal axes of the conventional cell."]}, "run_times": {"relaxation_and_ground_state": ["The learned potential PET-MAD, first guess at the structure, which DFT may not use (12 atoms): 14 s on 4 vCPUs (AMD EPYC).", "r²SCAN+U single point, 20 runs: from 9 s (12 atoms, 72 k-points, light settings) to 52 s (24 atoms, 36 k-points, spin-polarised, light settings) on 4 vCPUs (AMD EPYC), summing to 8.8 min.", "r²SCAN+U single point, 5 runs (spin-polarised, light settings): from 15 s (24 atoms, 36 k-points) to 45 s (48 atoms, 20 k-points) on 16 vCPUs (AMD EPYC), summing to 2.0 min.", "r²SCAN+U search for the lowest filling of the orbitals, 3 runs (12 atoms, spin-polarised, light settings): from 17 s (3×3×3 k-mesh) to 2.3 min (24 k-points) on 4 vCPUs (AMD EPYC), summing to 3.8 min.", "r²SCAN+U relaxation, 7 runs (spin-polarised): from 11 s (12 atoms, 72 k-points, 2 steps) to 2.9 min (48 atoms, 90 k-points, 3 steps) on 16 vCPUs (AMD EPYC), summing to 5.7 min.", "r²SCAN+U single point with band energies, 2 runs (12 atoms, 360 k-points, spin-polarised): 20 s (bands at 33 k-points) and 28 s (bands at 163 k-points) on 16 vCPUs (AMD EPYC).", "r²SCAN+U single point with band energies (12 atoms, 48 k-points, bands at 22 k-points, spin-polarised): 20 s on 4 vCPUs (AMD EPYC).", "r²SCAN+U+SOC single point with band energies (12 atoms, 48 k-points, bands at 22 k-points): 37 s on 16 vCPUs (AMD EPYC).", "Together these used 3.3 vCPU-hours."]}}